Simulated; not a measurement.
{"formula": "Sc2PtAu", "space_group": "P4/mmm", "property": "Bader charges", "method": {"name": "r²SCAN, with Bader's analysis of the density", "program": "our DFT code", "known_error": "In our tests on over 100 crystals, our DFT code's and VASP's mean charges of an element differed by 0.01 e in the median, and by about 0.3 e at most, in perchlorates, where our DFT code's match a calculation with all the electrons."}, "notes": ["A Bader charge is not an oxidation state: in a salt it's usually smaller, and in an alloy it also counts how the atoms share the space.", "Our own script averages the atoms' charges, and gives any maximum of the density on a bond between two like atoms of a non-metal or metalloid to those atoms.", "Electrons between the atoms, as in an electride, count as an atom's unless the density has a maximum there.", "The values leave out spin–orbit coupling."], "structure": {"cell": {"a": 3.322, "c": 6.719}, "sites": [["Sc", "2g", 0, 0, 0.2399], ["Pt", "1c", 0.5, 0.5, 0], ["Au", "1d", 0.5, 0.5, 0.5]], "relaxed_in": "r²SCAN", "starting_structure": "a calculated one from the Alexandria database"}, "values": {"mean_charges_e": {"Sc": 1.67, "Pt": -1.81, "Au": -1.54}, "mean_basin_volumes_Å3": {"Sc": 10.5, "Pt": 26.4, "Au": 26.8}}, "ground_state": {"method": "r²SCAN", "program": "our DFT code", "energy_above_hull_meV_per_atom": 10, "magnetic_order": "none"}, "run_times": {"this_property": ["Our DFT code, r²SCAN single point with Bader charges (4 atoms, 2,744 k-points): 17 s on 4 vCPUs (AMD EPYC)."]}}